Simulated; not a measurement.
{"formula": "ZrSe5", "space_group": "Cmcm", "property": "phonon spectrum", "method": {"name": "harmonic phonons by finite displacements in r²SCAN+rVV10", "program": "Our DFT code for the forces and phonopy 4.13 for the interpolation, with our own scripts for the force constants and sums", "known_error": "In our tests of r²SCAN, 11 of 136 crystals with a measured structure had an imaginary mode, and in 7 crystals whose lowest mode was at 20i to 73i cm⁻¹, VASP's lay within 9 cm⁻¹ of it."}, "notes": ["The force constants are from frozen waves at 6 distinct wavevectors, on a superlattice that is at least 7 Å across. The softest waves were calculated again with more k-points.", "The electrons are smeared by 0.15 eV, which weakens any anomaly that comes from the Fermi surface.", "The zone's boundary is listed only where a wave doubles the cell.", "In a metal an imaginary mode can depend on the functional: in our test on a compound without moments, one of about 70i cm⁻¹ in r²SCAN was a real 75 in PBEsol.", "The k-points can move a metal's low modes far: in our tests a denser mesh raised one by half in one metal, and made a large imaginary one real in another.", "A negative frequency is an imaginary one.", "Wavevectors q are in the reciprocal axes of the conventional cell. After ≡ comes the shortest equivalent one."], "caution": "Some of these results are doubtful; see the notes after them.", "structure": {"cell": {"a": 3.705, "b": 13.807, "c": 12.355}, "sites": [["Zr", "4c", 0, 0.1762, 0.25], ["Se", "4c", 0, 0.8222, 0.25], ["Se", "8f", 0, 0.2825, 0.0601], ["Se", "8f", 0, 0.441, 0.6541]], "relaxed_in": "r²SCAN+rVV10", "starting_structure": "a calculated one, made by putting other elements into a structure from the Materials Project or the Crystallography Open Database and relaxing it with the learned potential PET-OMat"}, "values": {"has_imaginary_modes": true, "most_imaginary_frequency_cm-1": -14, "most_imaginary_at": "q = (1, 0, 0) ≡ (0, 1, 0)", "highest_frequency_cm-1": 311, "optical_frequencies_at_gamma_cm-1": [19, 45, 45, 49, 53, 53, 55, 60, 90, 90, 103, 113, 114, 118, 125, 135, 142, 154, 155, 165, 167, 173, 176, 209, 210, 211, 226, 245, 250, 253, 256, 306, 307], "frequencies_at_zone_boundary_cm-1": {"q = (1, 0, 0) ≡ (0, 1, 0)": [-14, 13, 16, 42, 50, 52, 53, 53, 56, 60, 63, 85, 88, 100, 113, 114, 115, 126, 134, 142, 155, 156, 160, 163, 174, 176, 209, 209, 210, 226, 248, 250, 254, 257, 306, 311], "q = (0, 0, 1/2)": [12, 12, 31, 31, 47, 47, 61, 61, 61, 61, 99, 99, 111, 111, 119, 119, 124, 124, 137, 137, 150, 150, 166, 166, 175, 175, 209, 209, 217, 217, 250, 250, 253, 253, 306, 306], "q = (1, 0, 1/2) ≡ (0, 1, 1/2)": [33, 33, 34, 34, 53, 53, 60, 60, 63, 63, 97, 97, 111, 111, 116, 116, 123, 123, 135, 135, 151, 151, 161, 161, 176, 176, 210, 210, 217, 217, 251, 251, 254, 254, 307, 307], "q = (1/2, 1/2, 0)": [50, 53, 81, 81, 83, 83, 89, 90, 99, 100, 113, 115, 116, 116, 150, 150, 156, 157, 160, 161, 161, 161, 166, 166, 169, 170, 180, 180, 224, 224, 233, 234, 235, 236, 298, 298], "q = (1/2, 1/2, 1/2)": [51, 51, 74, 74, 84, 84, 92, 92, 98, 98, 113, 113, 115, 115, 149, 149, 155, 155, 159, 159, 162, 162, 168, 168, 170, 170, 180, 180, 224, 224, 233, 233, 236, 236, 298, 298]}, "dispersion_cm-1": {"(ζ, 0, 0)": {"ζ = 0": [0, 0, 0, 19, 45, 45, 49, 53, 53, 55, 60, 90, 90, 103, 113, 114, 118, 125, 135, 141, 154, 155, 165, 167, 173, 176, 209, 210, 211, 225, 245, 250, 253, 256, 306, 307], "ζ = 1/4*": [-33, 37, 40, 54, 58, 61, 79, 91, 97, 98, 109, 110, 111, 120, 128, 129, 138, 138, 145, 152, 157, 158, 159, 167, 169, 174, 192, 194, 220, 222, 241, 242, 244, 246, 299, 299], "ζ = 1/2*": [50, 53, 81, 81, 83, 83, 89, 90, 99, 100, 113, 115, 116, 116, 150, 151, 156, 157, 160, 161, 161, 161, 166, 166, 169, 170, 180, 181, 224, 224, 233, 234, 235, 236, 298, 298], "ζ = 1": [-14, 13, 16, 42, 50, 52, 53, 53, 56, 60, 63, 85, 88, 100, 113, 114, 115, 126, 134, 142, 155, 156, 160, 163, 174, 176, 209, 209, 210, 226, 248, 250, 254, 257, 306, 311]}, "(0, ζ, 0)": {"ζ = 0": [0, 0, 0, 19, 45, 45, 49, 53, 53, 55, 60, 90, 90, 103, 113, 114, 118, 125, 135, 141, 154, 155, 165, 167, 173, 176, 209, 210, 211, 225, 245, 250, 253, 256, 306, 307], "ζ = 1/2*": [-1, 12, 13, 29, 47, 51, 52, 53, 54, 55, 62, 88, 89, 101, 113, 114, 117, 125, 134, 142, 155, 155, 163, 165, 174, 176, 209, 210, 210, 226, 247, 250, 254, 257, 306, 309], "ζ = 1": [-14, 13, 16, 42, 50, 52, 53, 53, 56, 60, 63, 85, 88, 100, 113, 114, 115, 126, 134, 142, 155, 156, 160, 163, 174, 176, 209, 209, 210, 226, 248, 250, 254, 257, 306, 311]}, "(0, 0, ζ)": {"ζ = 0": [0, 0, 0, 19, 45, 45, 49, 53, 53, 55, 60, 90, 90, 103, 113, 114, 118, 125, 135, 141, 154, 155, 165, 167, 173, 176, 209, 210, 211, 225, 245, 250, 253, 256, 306, 307], "ζ = 1/6*": [-3, 11, 17, 28, 44, 48, 53, 55, 57, 62, 75, 82, 92, 105, 113, 114, 121, 127, 135, 143, 153, 154, 165, 167, 173, 176, 209, 210, 211, 224, 246, 250, 253, 256, 306, 307], "ζ = 1/4*": [-1, 17, 20, 32, 41, 50, 52, 57, 58, 76, 78, 88, 94, 105, 113, 114, 124, 128, 134, 145, 151, 153, 165, 167, 174, 176, 209, 210, 212, 223, 247, 250, 252, 256, 306, 307], "ζ = 1/2": [12, 12, 31, 31, 47, 47, 61, 61, 61, 61, 99, 99, 111, 111, 119, 119, 124, 124, 137, 137, 150, 150, 166, 166, 175, 175, 209, 209, 217, 217, 250, 250, 253, 253, 306, 306]}}, "density_of_states": {"bin_width_cm-1": 20, "percent_of_modes": [1, 3, 8, 7, 8, 11, 6, 14, 13, 2, 5, 7, 7, 0, 3, 3], "percent_imaginary": 0.6}, "mean_frequency_cm-1": null, "zero_point_energy_meV_per_atom": null, "vibrational_entropy_J_per_K_mol_atoms": null, "isochoric_heat_capacity_J_per_K_mol_atoms": null}, "ground_state": {"method": "r²SCAN+rVV10", "program": "our DFT code", "energy_above_hull_meV_per_atom": 37, "magnetic_order": "none"}, "notes_on_the_results": {"notes": ["There are imaginary modes at 1 of the 6 wavevectors that were calculated. The lowest calculated mode is 14i cm⁻¹ at the zone-boundary point q = (1, 0, 0) ≡ (0, 1, 0). It has 90% of its kinetic energy on Se, and moves the atoms mostly along c. Se moves furthest. So the crystal, as calculated, would probably distort at 0 K, unless zero-point motion prevents it. Heat can make such a structure stable, which harmonic phonons can't show. The interpolation between the waves goes down to 33i cm⁻¹, which may be its own error.", "The sums over the modes don't count as values, since they need every mode to be real. With every imaginary mode, which is 0.6% of all, taken as a real one of the same size, the sums over the zone give a mean frequency of 147 cm⁻¹, a zero-point energy of 27.4 meV per atom, and at 298 K an entropy of 38.0 and a heat capacity of 23.7 J/(K·mol of atoms). The lowest gap in the spectrum runs from 226 to 233 cm⁻¹.", "It's calculated as a metal, without LO–TO splitting, so if the real crystal has a gap, the top of each band of modes may be too low.", "The dispersion's lines are in the reciprocal axes of the conventional cell, and run from Γ up to the wave that doubles the primitive cell. A point with * is interpolated, which is least sure for the lowest branches, and can make a real mode imaginary. On a superlattice under 10 Å across, a low mode with * can be off by half or more, as one was in our test of HfVGe. A mode with * that lies below the lowest calculated one may be the interpolation's own error. Here the interpolation may well make the lowest modes too soft.", "The remaining notes are on the crystal's structure and ground state.", "The ground state's bands, in r²SCAN+rVV10, touch or overlap only slightly, and that functional can close a real gap."]}, "run_times": {"this_property": ["Our DFT code, r²SCAN+rVV10 single point, 63 runs: from 16 s (12 atoms, 192 k-points) to 3.2 min (24 atoms, 256 k-points) on 16 vCPUs (AMD EPYC), summing to 1.7 h.", "phonopy, phonon spectrum and thermal properties from given force constants (12 atoms): 1 s on 4 vCPUs (Intel Xeon).", "phonopy, phonon density of states from given force constants (12 atoms): 1 s on 4 vCPUs (Intel Xeon).", "phonopy, phonon dispersion from given force constants (12 atoms): 1 s on 4 vCPUs (Intel Xeon).", "Together these used 27 vCPU-hours."]}}